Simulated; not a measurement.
{"fragment": "CH2C(C)CHCHC", "formula": "C6H4", "face": "ScSi(010)", "about": "Part of a network of reactions for the thermal atomic layer deposition of ScSi on itself. The slab was cut from the crystal at rev-vdW-DF2's lattice (a = 3.975, b = 9.870, c = 3.658 Å), and is 7.6 Å thick, with its lowest 50% of atoms held and Sc and Si outermost. In rev-vdW-DF2 it had the lowest surface energy of 26 endings of 9 low-index faces that aren't polar, each in its smallest cell, at chemical potentials midway between those of the film's equilibria with its two neighbouring solids. In rev-vdW-DF2's tests of this slab with Cl, CO and an adatom, a finer k-mesh than the energies' moved an energy of adsorption by up to 0.01 eV (0.6%), a wider cell (where the site was the same) by 0.007 eV (0.3%), and more held layers by 0.02 eV (1.1%), where the percentages are of those energies' mean size. Its low work function can bring the program's warning of density in the vacuum, but 7.5 Å more vacuum moved the energies of HN(CH₃)₂, CH₃ and Br by at most 0.001 eV (0.1% of their binding).", "method": "Plane-wave PAW DFT. rev-vdW-DF2 made the structures and vibrations, from starts that learned potentials proposed, and r²SCAN+rVV10, optB88-vdW and RPBE are single points on those structures. optB88-vdW is close kin to rev-vdW-DF2, so their agreement shows little, and RPBE has no dispersion, so it binds large fragments too weakly. A star marks what is adsorbed. Each fragment is alone in its cell on a clean face, where a film that grows is crowded and rough. Energies are electronic, with no zero-point energy unless they say so. The slab is Sc32Si32, with its lowest 32 atoms held, in a cell of 1.16 nm² by 25 Å, with a dipole correction. Its k-mesh is 2×2 shifted for structures and 3×3 for energies, which are extrapolated from a Gaussian smearing of 0.2 eV. Each energy had a search for lower electronic states. rev-vdW-DF2's also tested for a magnet, and the other methods have spin only where it found one. Free molecules and solids were relaxed in rev-vdW-DF2 too, in cells and meshes of their own, and each method has one cutoff for them and the slab. Atoms count as bonded within 1.22 times the sum of their covalent radii plus 0.1 Å, and hollows of different stacking aren't told apart. Wavenumbers are with the slab held still, so by the reduced mass the stretch of a bond to one of its atoms is too low, by up to about half where that atom is much the lighter.", "search": "The learned potential PET-MAD relaxed 112 starts, which were made by docking it at random sites. It then tried 96 changes to the lowest. Another learned potential relaxed 144 more starts. DFT relaxed 5 of the proposed structures.", "known_errors": ["Against 9 binding energies of H, O and small molecules on Ru, Rh and Ir, derived from measurements, the mean absolute error was 0.33 eV (29% of the mean size) in rev-vdW-DF2, 0.49 (43%) in r²SCAN+rVV10, 0.33 (29%) in optB88-vdW and 0.29 (25%) in RPBE. In rev-vdW-DF2, all of them were too strong. RPBE's error is mostly that of NH₃ and two alkanes, which it binds too weakly or not at all. In rev-vdW-DF2, 7 differences between them of over 0.2 eV (0.61 on average) were 25% off, and 100% had the right sign. So rev-vdW-DF2 missed our pass mark (0.2 eV and 25%, with differences under 50% off and 85% right in sign). Trends between faces are barely tested. No measured case had a halogen, a precursor or a large ligand, or was on Mo or a compound.", "A random 75 early fragments were searched again, about three times as hard and from another seed. In rev-vdW-DF2 that found a state over 0.1 eV lower (3% of a mean formation energy) in 6 of them, by at most 0.8 eV. The larger ones among them had had about 50 to 65 starts on PET-MAD, where later ones have 112."], "first_starts_that_became_something_else_on_PET-MAD": {"cyclo[C(CH2)CCCHCH]*": 11, "cyclo[C(CHCHC)CCH2]*": 6, "cyclo[C(CH2)CCH(CHC)]*": 6, "cyclo[C(C)CH2CCHCH]*": 2, "others": 2}, "formation_energy_eV": {"reaction": "6 CH4(g) → CH2C(C)CHCHC* + 10 H2(g)", "rev-vdW-DF2": 6.68, "r²SCAN+rVV10": 7.57, "optB88-vdW": 6.54, "RPBE": 8.58, "range": "2.04 eV, 28% of their mean size (1.03 eV without RPBE)", "signs": "agree"}, "in_rev-vdW-DF2": {"bonded": "C to 2 Sc and 2 Si; C to 1 Sc (×3); C to 2 Sc and 1 Si", "bonds_to_the_slab_Å": {"C1–Si(s)": [2.01, 2.02], "C1–Sc(s)": [2.19, 2.27], "C2–Sc(s)": [2.42], "C6–Sc(s)": [2.41], "C7–Si(s)": [1.96], "C7–Sc(s)": [2.12, 2.34], "C8–Sc(s)": [2.45]}, "own_bonds_Å": {"C1–C2": 1.43, "C2–C4": 1.39, "C4–C6": 1.47, "C6–C7": 1.44, "C6–C8": 1.41}, "bader_charge_e": -3.4, "bader_charges_e": {"C1": -1.51, "C2": -0.14, "C4": -0.13, "C6": -0.08, "C7": -1.28, "C8": -0.27}, "work_function_eV": {"clean": 2.93, "with_it": 3.4}, "d_band_centre_of_the_bonded_atoms_when_clean_eV": 1.38, "largest_move_of_a_slab_atom_Å": 0.2, "wavenumbers_cm-1": "139 162 191 271 307 358 386 405 481 491 558 596 653 702 752 769 880 892 999 1088 1183 1240 1285 1373 1424 1455 2934 3020 3045 3107", "poses_and_their_eV_above_it_on_the_structures_mesh": [["C to 2 Sc and 2 Si; C to 1 Sc (×3); C to 2 Sc and 1 Si", 0.0], ["C to 2 Sc and 1 Si; C to 1 Sc (×4); C to 2 Sc and 2 Si", 0.08], ["C to 2 Sc and 1 Si; C to 1 Sc (×4); C to 3 Sc and 1 Si", 0.32]], "structure_Å": "C1 0.00 0.00 0.78; C2 -0.44 0.55 2.03; H3 -1.20 -0.01 2.61; C4 -0.11 1.82 2.51; H5 -0.63 2.18 3.40; C6 1.08 2.58 2.11; C7 2.00 2.10 1.11; C8 1.23 3.90 2.59; H9 2.22 4.36 2.55; H10 0.52 4.31 3.31; Si(s) -1.21 -1.24 -0.25; Si(s) 1.09 1.22 -0.38; Sc(s) -1.59 1.48 0.11; Sc(s) 1.49 -1.42 0.06; Sc(s) 0.98 3.97 0.15; Sc(s) 3.74 1.43 0.11"}, "run_times": ["a search for a fragment's poses with the learned potential PET-MAD (74 atoms): 609 s on 16 vCPUs (Intel Xeon).", "relaxations with a learned potential, and not DFT (74 atoms): 27 s on one shared H100.", "rev-vdW-DF2 relaxation of a slab, 6 runs (64 to 74 atoms): 66 to 224 s each on 16 vCPUs (Intel Xeon).", "rev-vdW-DF2 single point on a slab, with a search for lower electronic states, 4 runs (64 to 74 atoms): 26 to 796 s each on 16 vCPUs (AMD EPYC, Intel Xeon).", "r²SCAN+rVV10 single point on a slab, with a search for lower electronic states, 2 runs (64 to 74 atoms): 99 to 141 s each on 16 vCPUs (AMD EPYC).", "optB88-vdW single point on a slab, with a search for lower electronic states, 2 runs (64 to 74 atoms): 34 to 61 s each on 16 vCPUs (AMD EPYC).", "RPBE single point on a slab, with a search for lower electronic states, 2 runs (64 to 74 atoms): 27 to 48 s each on 16 vCPUs (AMD EPYC, Intel Xeon).", "rev-vdW-DF2 force constants of an adsorbate by finite differences in the DFT code, 2 runs (74 atoms): 527 to 740 s each on 16 vCPUs (AMD EPYC, Intel Xeon)."]}